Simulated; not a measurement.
{"material": "amorphous La₀.₇Sc₀.₃O₁.₅ on 4H-SiC", "family": "amorphous insulators on GaN and silicon carbide", "design": {"channel": "4H-SiC", "host": "La", "guest": "Sc", "share": 0.3, "nitrogen": 0}, "what": "one periodic stack of amorphous La₀.₇Sc₀.₃O₁.₅ and 4H-SiC(0001), with two interfaces", "formula": "La25Sc11C120H24O66Si120", "method": "Quenched from the melt with the learned potential PET-MAD, and partly relaxed in r²SCAN with the channel's inner planes held. The barriers use this stack's line-up, HSE06 edges for the channel, and dielectric-dependent PBE0 edges for the vibrating glass. The channel is two mirrored halves, whose backs are capped with hydrogen and face each other across a gap.", "check_against_measurements": {"summary": "Barriers for holes were compared with 18 photoemission values from three groups, mostly of simple oxides on GaN. A change of insulator within one group's values was 0.63 eV off, against 1.03 eV for predicting no change, but among the metal oxides alone it was hardly better than predicting no change. Barriers for electrons failed the same check (1.6 eV off, no better than no change), and oxynitrides, the interface's own dipole and the other properties are unchecked.", "properties": {"barrier for holes": {"bar": "missed, with an error in a change of 0.63 eV, where 0.5 was allowed and predicting no change gives 1.03", "least_change_taken_as_resolved": "0.65 eV"}}, "failed": {"barrier for electrons": "an error in a change of 1.63 eV, against a bar of 0.50 and 1.60 for predicting no change"}}, "known_limit": "Against 12 measured cases on GaN and SiC, ten of this method's conduction edges were within about 0.8 eV, as often high as low. MgO's was about 3 eV too low, and that of an oxide of Al and Ti 1.5 eV too high. So a change in the barrier for electrons between insulators was no better than predicting none.", "caveats": ["By our own rule, a cell is partly crystallised if its cations' strongest Bragg peak is over half a perfect crystal's. Glassy ones have 0.15 to 0.4 of it, and some lie between.", "The hybrid's gaps of these glasses can miss those of real films by about 2 eV either way. Silica's is 9.9 eV against a measured 8.9 (Afanas'ev and Stesmans, 2000), and MgO's barriers on GaN are 2.3 eV for holes and 0.1 for electrons, against a measured 1.2 and 2.8 (Supardan and colleagues, 2019)."], "quench_ps": 13.8, "partly_crystallised": false, "strongest_bragg_peak_of_the_cations": 0.355, "barriers_ev": {"electrons": -0.461, "holes": 2.497}, "r2scan_gap_at_one_k_point_ev": 1.266, "largest_force_left_ev_angstrom": 0.384, "structure_from_learned_potential": {"lattice_angstrom": [[9.228, 5.328, 0.0], [-9.228, 5.328, 0.0], [0.0, 0.0, 46.02]], "sites_fractional": [["Si", 0.0012, 0.5027, 0.5947], ["Si", 0.1619, 0.833, 0.5945], ["Si", 0.9972, 0.9991, 0.5944], ["Si", 0.1678, 0.3368, 0.5967], ["Si", 0.3329, 0.6723, 0.5947], ["Si", 0.3338, 0.1686, 0.5959], ["Si", 0.4959, 0.5021, 0.5959], ["Si", 0.6661, 0.8307, 0.5954], ["Si", 0.5052, 0.0009, 0.596], ["Si", 0.6642, 0.335, 0.5955], ["Si", 0.8274, 0.6609, 0.5945], ["Si", 0.836, 0.1678, 0.5966], ["C", 0.1654, 0.6689, 0.5811], ["C", 0.3348, 0.0009, 0.5829], ["C", 0.1667, 0.1684, 0.5826], ["C", 0.3307, 0.5022, 0.5821], ["C", 0.5018, 0.8352, 0.5814], ["C", 0.4985, 0.3352, 0.582], ["C", 0.6632, 0.6645, 0.5814], ["C", 0.8318, 0.0009, 0.5819], ["C", 0.6693, 0.1694, 0.5828], ["C", 0.832, 0.4974, 0.5812], ["C", 0.9955, 0.8321, 0.5812], ["C", 0.001, 0.3339, 0.5824], ["Si", 0.1664, 0.667, 0.5404], ["Si", 0.3339, 0.0002, 0.5412], ["Si", 0.1669, 0.1674, 0.5411], ["Si", 0.3327, 0.5002, 0.541], ["Si", 0.5004, 0.8338, 0.5407], ["Si", 0.4998, 0.3338, 0.5409], ["Si", 0.6657, 0.6661, 0.5407], ["Si", 0.8328, 0.0002, 0.5408], ["Si", 0.6674, 0.1672, 0.5412], ["Si", 0.8329, 0.4992, 0.5405], ["Si", 0.999, 0.833, 0.5405], ["Si", 0.0002, 0.3331, 0.5411], ["C", 0.1667, 0.5, 0.5272], ["C", 0.3333, 0.8333, 0.5272], ["C", 0.1667, 1.0, 0.5272], ["C", 0.3333, 0.3333, 0.5272], ["C", 0.5, 0.6667, 0.5272], ["C", 0.5, 0.1667, 0.5272], ["C", 0.6667, 0.5, 0.5272], ["C", 0.8333, 0.8333, 0.5272], ["C", 0.6667, 1.0, 0.5272], ["C", 0.8333, 0.3333, 0.5272], ["C", 0.0, 0.6667, 0.5272], ["C", 0.0, 0.1667, 0.5272], ["Si", 0.1667, 0.5, 0.4861], ["Si", 0.3333, 0.8333, 0.4861], ["Si", 0.1667, 1.0, 0.4861], ["Si", 0.3333, 0.3333, 0.4861], ["Si", 0.5, 0.6667, 0.4861], ["Si", 0.5, 0.1667, 0.4861], ["Si", 0.6667, 0.5, 0.4861], ["Si", 0.8333, 0.8333, 0.4861], ["Si", 0.6667, 1.0, 0.4861], ["Si", 0.8333, 0.3333, 0.4861], ["Si", 0.0, 0.6667, 0.4861], ["Si", 0.0, 0.1667, 0.4861], ["C", 0.1667, 0.6667, 0.4724], ["C", 0.3333, 0.0, 0.4724], ["C", 0.1667, 0.1667, 0.4724], ["C", 0.3333, 0.5, 0.4724], ["C", 0.5, 0.8333, 0.4724], ["C", 0.5, 0.3333, 0.4724], ["C", 0.6667, 0.6667, 0.4724], ["C", 0.8333, 0.0, 0.4724], ["C", 0.6667, 0.1667, 0.4724], ["C", 0.8333, 0.5, 0.4724], ["C", 0.0, 0.8333, 0.4724], ["C", 0.0, 0.3333, 0.4724], ["Si", 0.1667, 0.6667, 0.4313], ["Si", 0.3333, 0.0, 0.4313], ["Si", 0.1667, 0.1667, 0.4313], ["Si", 0.3333, 0.5, 0.4313], ["Si", 0.5, 0.8333, 0.4313], ["Si", 0.5, 0.3333, 0.4313], ["Si", 0.6667, 0.6667, 0.4313], ["Si", 0.8333, 0.0, 0.4313], ["Si", 0.6667, 0.1667, 0.4313], ["Si", 0.8333, 0.5, 0.4313], ["Si", 0.0, 0.8333, 0.4313], ["Si", 0.0, 0.3333, 0.4313], ["C", 1.0, 0.5, 0.4178], ["C", 0.1667, 0.8333, 0.4178], ["C", 0.0, 0.0, 0.4178], ["C", 0.1667, 0.3333, 0.4178], ["C", 0.3333, 0.6667, 0.4178], ["C", 0.3333, 0.1667, 0.4178], ["C", 0.5, 0.5, 0.4178], ["C", 0.6667, 0.8333, 0.4178], ["C", 0.5, 1.0, 0.4178], ["C", 0.6667, 0.3333, 0.4178], ["C", 0.8333, 0.6667, 0.4178], ["C", 0.8333, 0.1667, 0.4178], ["Si", 1.0, 0.5, 0.3766], ["Si", 0.1667, 0.8333, 0.3766], ["Si", 0.0, 0.0, 0.3766], ["Si", 0.1667, 0.3333, 0.3766], ["Si", 0.3333, 0.6667, 0.3766], ["Si", 0.3333, 0.1667, 0.3766], ["Si", 0.5, 0.5, 0.3766], ["Si", 0.6667, 0.8333, 0.3766], ["Si", 0.5, 1.0, 0.3766], ["Si", 0.6667, 0.3333, 0.3766], ["Si", 0.8333, 0.6667, 0.3766], ["Si", 0.8333, 0.1667, 0.3766], ["C", 0.1667, 0.6667, 0.3629], ["C", 0.3333, 0.0, 0.3629], ["C", 0.1667, 0.1667, 0.3629], ["C", 0.3333, 0.5, 0.3629], ["C", 0.5, 0.8333, 0.3629], ["C", 0.5, 0.3333, 0.3629], ["C", 0.6667, 0.6667, 0.3629], ["C", 0.8333, 0.0, 0.3629], ["C", 0.6667, 0.1667, 0.3629], ["C", 0.8333, 0.5, 0.3629], ["C", 0.0, 0.8333, 0.3629], ["C", 0.0, 0.3333, 0.3629], ["H", 0.1667, 0.6667, 0.3397], ["H", 0.3333, 0.0, 0.3397], ["H", 0.1667, 0.1667, 0.3397], ["H", 0.3333, 0.5, 0.3397], ["H", 0.5, 0.8333, 0.3397], ["H", 0.5, 0.3333, 0.3397], ["H", 0.6667, 0.6667, 0.3397], ["H", 0.8333, 0.0, 0.3397], ["H", 0.6667, 0.1667, 0.3397], ["H", 0.8333, 0.5, 0.3397], ["H", 0.0, 0.8333, 0.3397], ["H", 0.0, 0.3333, 0.3397], ["Si", 0.9968, 0.4986, 0.9993], ["Si", 0.1687, 0.83, 0.9994], ["Si", 0.005, 0.0008, 0.0007], ["Si", 0.1709, 0.3383, 0.0003], ["Si", 0.3423, 0.6697, 0.0001], ["Si", 0.3341, 0.1712, 0.0004], ["Si", 0.5056, 0.5022, 0.9995], ["Si", 0.6729, 0.8369, 0.9993], ["Si", 0.4978, 0.0004, 0.9988], ["Si", 0.6659, 0.3279, 0.0004], ["Si", 0.8364, 0.6682, 0.9992], ["Si", 0.8392, 0.1682, 0.0008], ["C", 0.1697, 0.6645, 0.0128], ["C", 0.3326, 0.0012, 0.013], ["C", 0.1676, 0.1696, 0.014], ["C", 0.3386, 0.5018, 0.0136], ["C", 0.5053, 0.8373, 0.0131], ["C", 0.5021, 0.3347, 0.0137], ["C", 0.67, 0.6691, 0.0131], ["C", 0.8379, 0.0006, 0.0138], ["C", 0.6683, 0.1632, 0.0136], ["C", 0.8321, 0.4998, 0.0134], ["C", 0.0033, 0.8331, 0.0133], ["C", 0.0031, 0.3361, 0.0137], ["Si", 0.1671, 0.6662, 0.0543], ["Si", 0.3332, 0.0001, 0.0544], ["Si", 0.1667, 0.1672, 0.0549], ["Si", 0.3343, 0.5003, 0.0547], ["Si", 0.5011, 0.8344, 0.0544], ["Si", 0.5004, 0.3338, 0.0547], ["Si", 0.6671, 0.667, 0.0544], ["Si", 0.8338, 0.9998, 0.0548], ["Si", 0.6667, 0.1657, 0.0546], ["Si", 0.833, 0.5001, 0.0545], ["Si", 0.0006, 0.8331, 0.0546], ["Si", 0.0006, 0.3341, 0.0547], ["C", 0.1667, 0.5, 0.0683], ["C", 0.3333, 0.8333, 0.0683], ["C", 0.1667, 1.0, 0.0683], ["C", 0.3333, 0.3333, 0.0683], ["C", 0.5, 0.6667, 0.0683], ["C", 0.5, 0.1667, 0.0683], ["C", 0.6667, 0.5, 0.0683], ["C", 0.8333, 0.8333, 0.0683], ["C", 0.6667, 1.0, 0.0683], ["C", 0.8333, 0.3333, 0.0683], ["C", 0.0, 0.6667, 0.0683], ["C", 0.0, 0.1667, 0.0683], ["Si", 0.1667, 0.5, 0.1094], ["Si", 0.3333, 0.8333, 0.1094], ["Si", 0.1667, 1.0, 0.1094], ["Si", 0.3333, 0.3333, 0.1094], ["Si", 0.5, 0.6667, 0.1094], ["Si", 0.5, 0.1667, 0.1094], ["Si", 0.6667, 0.5, 0.1094], ["Si", 0.8333, 0.8333, 0.1094], ["Si", 0.6667, 1.0, 0.1094], ["Si", 0.8333, 0.3333, 0.1094], ["Si", 0.0, 0.6667, 0.1094], ["Si", 0.0, 0.1667, 0.1094], ["C", 0.1667, 0.6667, 0.1231], ["C", 0.3333, 0.0, 0.1231], ["C", 0.1667, 0.1667, 0.1231], ["C", 0.3333, 0.5, 0.1231], ["C", 0.5, 0.8333, 0.1231], ["C", 0.5, 0.3333, 0.1231], ["C", 0.6667, 0.6667, 0.1231], ["C", 0.8333, 0.0, 0.1231], ["C", 0.6667, 0.1667, 0.1231], ["C", 0.8333, 0.5, 0.1231], ["C", 0.0, 0.8333, 0.1231], ["C", 0.0, 0.3333, 0.1231], ["Si", 0.1667, 0.6667, 0.1641], ["Si", 0.3333, 0.0, 0.1641], ["Si", 0.1667, 0.1667, 0.1641], ["Si", 0.3333, 0.5, 0.1641], ["Si", 0.5, 0.8333, 0.1641], ["Si", 0.5, 0.3333, 0.1641], ["Si", 0.6667, 0.6667, 0.1641], ["Si", 0.8333, 0.0, 0.1641], ["Si", 0.6667, 0.1667, 0.1641], ["Si", 0.8333, 0.5, 0.1641], ["Si", 0.0, 0.8333, 0.1641], ["Si", 0.0, 0.3333, 0.1641], ["C", 1.0, 0.5, 0.1777], ["C", 0.1667, 0.8333, 0.1777], ["C", 0.0, 0.0, 0.1777], ["C", 0.1667, 0.3333, 0.1777], ["C", 0.3333, 0.6667, 0.1777], ["C", 0.3333, 0.1667, 0.1777], ["C", 0.5, 0.5, 0.1777], ["C", 0.6667, 0.8333, 0.1777], ["C", 0.5, 1.0, 0.1777], ["C", 0.6667, 0.3333, 0.1777], ["C", 0.8333, 0.6667, 0.1777], ["C", 0.8333, 0.1667, 0.1777], ["Si", 1.0, 0.5, 0.2188], ["Si", 0.1667, 0.8333, 0.2188], ["Si", 0.0, 0.0, 0.2188], ["Si", 0.1667, 0.3333, 0.2188], ["Si", 0.3333, 0.6667, 0.2188], ["Si", 0.3333, 0.1667, 0.2188], ["Si", 0.5, 0.5, 0.2188], ["Si", 0.6667, 0.8333, 0.2188], ["Si", 0.5, 1.0, 0.2188], ["Si", 0.6667, 0.3333, 0.2188], ["Si", 0.8333, 0.6667, 0.2188], ["Si", 0.8333, 0.1667, 0.2188], ["C", 0.1667, 0.6667, 0.2326], ["C", 0.3333, 0.0, 0.2326], ["C", 0.1667, 0.1667, 0.2326], ["C", 0.3333, 0.5, 0.2326], ["C", 0.5, 0.8333, 0.2326], ["C", 0.5, 0.3333, 0.2326], ["C", 0.6667, 0.6667, 0.2326], ["C", 0.8333, 0.0, 0.2326], ["C", 0.6667, 0.1667, 0.2326], ["C", 0.8333, 0.5, 0.2326], ["C", 0.0, 0.8333, 0.2326], ["C", 0.0, 0.3333, 0.2326], ["H", 0.1667, 0.6667, 0.2558], ["H", 0.3333, 0.0, 0.2558], ["H", 0.1667, 0.1667, 0.2558], ["H", 0.3333, 0.5, 0.2558], ["H", 0.5, 0.8333, 0.2558], ["H", 0.5, 0.3333, 0.2558], ["H", 0.6667, 0.6667, 0.2558], ["H", 0.8333, 0.0, 0.2558], ["H", 0.6667, 0.1667, 0.2558], ["H", 0.8333, 0.5, 0.2558], ["H", 0.0, 0.8333, 0.2558], ["H", 0.0, 0.3333, 0.2558], ["O", 0.2536, 0.0059, 0.8542], ["Sc", 0.0345, 0.6195, 0.7145], ["Sc", 0.9593, 0.5879, 0.7808], ["O", 0.3331, 0.3428, 0.8415], ["La", 0.3187, 0.2456, 0.7226], ["La", 0.2701, 0.9993, 0.931], ["O", 0.8404, 0.6768, 0.9636], ["La", 0.369, 0.8971, 0.7307], ["O", 0.169, 0.8179, 0.9638], ["O", 0.1541, 0.8156, 0.6974], ["O", 0.7121, 0.471, 0.8655], ["La", 0.9533, 0.7972, 0.6622], ["O", 0.5583, 0.8416, 0.9076], ["O", 0.3524, 0.5256, 0.9137], ["O", 0.2872, 0.6784, 0.8433], ["O", 0.8478, 0.17, 0.6332], ["O", 0.0666, 0.177, 0.744], ["O", 0.6109, 0.6782, 0.8321], ["O", 0.0658, 0.7726, 0.8065], ["O", 0.6554, 0.3369, 0.6319], ["La", 0.2516, 0.022, 0.8034], ["O", 0.5096, 0.5067, 0.9633], ["O", 0.0126, 0.2501, 0.8522], ["Sc", 0.7043, 0.6518, 0.8687], ["O", 0.0539, 0.0437, 0.8123], ["O", 0.1664, 0.3368, 0.6334], ["O", 0.333, 0.685, 0.6298], ["Sc", 0.5277, 0.6865, 0.936], ["O", 0.7934, 0.8722, 0.7536], ["La", 0.0921, 0.746, 0.8649], ["O", 0.1027, 0.0707, 0.6879], ["O", 0.3634, 0.6748, 0.9645], ["La", 0.0589, 0.2576, 0.8011], ["O", 0.176, 0.2182, 0.9092], ["O", 0.656, 0.3065, 0.9656], ["O", 0.8169, 0.6423, 0.6292], ["O", 0.361, 0.0878, 0.7537], ["O", 0.8904, 0.1378, 0.6913], ["La", 0.0363, 0.0499, 0.872], ["Sc", 0.9379, 0.0016, 0.717], ["Sc", 0.4936, 0.3462, 0.656], ["O", 0.6031, 0.1185, 0.8684], ["O", 0.3415, 0.1749, 0.6319], ["Sc", 0.351, 0.3503, 0.9363], ["O", 0.4647, 0.4615, 0.6915], ["O", 0.01, 0.0023, 0.9643], ["O", 0.1766, 0.3421, 0.9641], ["O", 0.7671, 0.5889, 0.7829], ["O", 0.4832, 0.9989, 0.9633], ["O", 0.8941, 0.8026, 0.8546], ["La", 0.332, 0.9745, 0.6607], ["O", 0.1494, 0.8349, 0.6297], ["O", 0.6686, 0.8255, 0.6305], ["La", 0.6729, 0.0754, 0.9307], ["O", 0.8777, 0.0226, 0.9127], ["Sc", 0.682, 0.9739, 0.7638], ["La", 0.9302, 0.2849, 0.7329], ["O", 0.8635, 0.459, 0.7435], ["La", 0.8489, 0.8116, 0.8047], ["La", 0.8485, 0.3756, 0.662], ["O", 0.0195, 0.4669, 0.8019], ["La", 0.7353, 0.4632, 0.9304], ["Sc", 0.0304, 0.16, 0.6562], ["La", 0.4675, 0.2416, 0.8648], ["La", 0.6885, 0.6022, 0.7242], ["O", 0.7893, 0.8263, 0.6943], ["La", 0.4959, 0.4627, 0.8028], ["O", 0.6852, 0.841, 0.9632], ["O", 0.0603, 0.5268, 0.8846], ["La", 0.8413, 0.3275, 0.8637], ["O", 0.6952, 0.6725, 0.9122], ["O", 0.2894, 0.4509, 0.7834], ["O", 0.4328, 0.8075, 0.6894], ["O", 0.9927, 0.0001, 0.6302], ["O", 0.5211, 0.0036, 0.6317], ["O", 0.0356, 0.8689, 0.9078], ["O", 0.451, 0.1907, 0.6882], ["La", 0.6189, 0.2544, 0.7665], ["O", 0.8569, 0.1688, 0.9653], ["Sc", 0.0188, 0.1681, 0.9412], ["La", 0.6601, 0.9448, 0.6679], ["O", 0.1475, 0.6865, 0.7529], ["La", 0.2345, 0.4549, 0.8699], ["Sc", 0.8684, 0.8386, 0.9346], ["La", 0.2754, 0.6513, 0.7942], ["O", 0.8474, 0.5743, 0.6919], ["O", 0.9834, 0.4955, 0.964], ["O", 0.2836, 0.8278, 0.8996], ["O", 0.8153, 0.1632, 0.7814], ["O", 0.3258, 0.1836, 0.965], ["O", 0.4786, 0.2972, 0.913], ["La", 0.1707, 0.6151, 0.9336], ["O", 0.0034, 0.5041, 0.6303], ["O", 0.4784, 0.4951, 0.6314], ["O", 0.0694, 0.47, 0.696], ["O", 0.8033, 0.3034, 0.9105], ["La", 0.3234, 0.5608, 0.6671], ["O", 0.525, 0.399, 0.7503], ["La", 0.4768, 0.8741, 0.8672], ["O", 0.6519, 0.0818, 0.7319], ["O", 0.4985, 0.2361, 0.8086], ["O", 0.473, 0.8669, 0.7748]]}, "structure_after_r2scan": {"lattice_angstrom": [[9.228, 5.328, 0.0], [-9.228, 5.328, 0.0], [0.0, 0.0, 46.02]], "sites_fractional": [["Si", 0.0081, 0.5023, 0.5947], ["Si", 0.1587, 0.8311, 0.5951], ["Si", 0.9963, 0.0007, 0.5943], ["Si", 0.1654, 0.3336, 0.5966], ["Si", 0.336, 0.6728, 0.5948], ["Si", 0.3292, 0.1659, 0.5949], ["Si", 0.4954, 0.5015, 0.5956], ["Si", 0.6696, 0.8316, 0.5956], ["Si", 0.5002, 0.9988, 0.5959], ["Si", 0.6545, 0.3289, 0.5951], ["Si", 0.8283, 0.6573, 0.5951], ["Si", 0.8316, 0.1676, 0.596], ["C", 0.1679, 0.6703, 0.5812], ["C", 0.3311, 0.9984, 0.5827], ["C", 0.1645, 0.1671, 0.5819], ["C", 0.3294, 0.501, 0.5822], ["C", 0.5037, 0.8353, 0.5817], ["C", 0.4941, 0.3335, 0.5812], ["C", 0.665, 0.6636, 0.5818], ["C", 0.8314, 0.0016, 0.5816], ["C", 0.6643, 0.1669, 0.5825], ["C", 0.832, 0.493, 0.5824], ["C", 0.9932, 0.8309, 0.5818], ["C", 0.9999, 0.3321, 0.5821], ["Si", 0.167, 0.6674, 0.5405], ["Si", 0.333, 0.9995, 0.5411], ["Si", 0.1664, 0.1673, 0.5408], ["Si", 0.3322, 0.4998, 0.541], ["Si", 0.501, 0.8339, 0.5408], ["Si", 0.4989, 0.3334, 0.5406], ["Si", 0.6663, 0.6661, 0.5409], ["Si", 0.8327, 0.0004, 0.5407], ["Si", 0.6665, 0.1667, 0.541], ["Si", 0.8329, 0.498, 0.5409], ["Si", 0.9983, 0.8328, 0.5407], ["Si", 0.0001, 0.3328, 0.5409], ["C", 0.1667, 0.5, 0.5272], ["C", 0.3333, 0.8333, 0.5272], ["C", 0.1667, 1.0, 0.5272], ["C", 0.3333, 0.3333, 0.5272], ["C", 0.5, 0.6667, 0.5272], ["C", 0.5, 0.1667, 0.5272], ["C", 0.6667, 0.5, 0.5272], ["C", 0.8333, 0.8333, 0.5272], ["C", 0.6667, 1.0, 0.5272], ["C", 0.8333, 0.3333, 0.5272], ["C", 0.0, 0.6667, 0.5272], ["C", 0.0, 0.1667, 0.5272], ["Si", 0.1667, 0.5, 0.4861], ["Si", 0.3333, 0.8333, 0.4861], ["Si", 0.1667, 1.0, 0.4861], ["Si", 0.3333, 0.3333, 0.4861], ["Si", 0.5, 0.6667, 0.4861], ["Si", 0.5, 0.1667, 0.4861], ["Si", 0.6667, 0.5, 0.4861], ["Si", 0.8333, 0.8333, 0.4861], ["Si", 0.6667, 1.0, 0.4861], ["Si", 0.8333, 0.3333, 0.4861], ["Si", 0.0, 0.6667, 0.4861], ["Si", 0.0, 0.1667, 0.4861], ["C", 0.1667, 0.6667, 0.4724], ["C", 0.3333, 0.0, 0.4724], ["C", 0.1667, 0.1667, 0.4724], ["C", 0.3333, 0.5, 0.4724], ["C", 0.5, 0.8333, 0.4724], ["C", 0.5, 0.3333, 0.4724], ["C", 0.6667, 0.6667, 0.4724], ["C", 0.8333, 0.0, 0.4724], ["C", 0.6667, 0.1667, 0.4724], ["C", 0.8333, 0.5, 0.4724], ["C", 0.0, 0.8333, 0.4724], ["C", 0.0, 0.3333, 0.4724], ["Si", 0.1667, 0.6667, 0.4313], ["Si", 0.3333, 0.0, 0.4313], ["Si", 0.1667, 0.1667, 0.4313], ["Si", 0.3333, 0.5, 0.4313], ["Si", 0.5, 0.8333, 0.4313], ["Si", 0.5, 0.3333, 0.4313], ["Si", 0.6667, 0.6667, 0.4313], ["Si", 0.8333, 0.0, 0.4313], ["Si", 0.6667, 0.1667, 0.4313], ["Si", 0.8333, 0.5, 0.4313], ["Si", 0.0, 0.8333, 0.4313], ["Si", 0.0, 0.3333, 0.4313], ["C", 1.0, 0.5, 0.4178], ["C", 0.1667, 0.8333, 0.4178], ["C", 0.0, 0.0, 0.4178], ["C", 0.1667, 0.3333, 0.4178], ["C", 0.3333, 0.6667, 0.4178], ["C", 0.3333, 0.1667, 0.4178], ["C", 0.5, 0.5, 0.4178], ["C", 0.6667, 0.8333, 0.4178], ["C", 0.5, 1.0, 0.4178], ["C", 0.6667, 0.3333, 0.4178], ["C", 0.8333, 0.6667, 0.4178], ["C", 0.8333, 0.1667, 0.4178], ["Si", 1.0, 0.5, 0.3766], ["Si", 0.1667, 0.8333, 0.3766], ["Si", 0.0, 0.0, 0.3766], ["Si", 0.1667, 0.3333, 0.3766], ["Si", 0.3333, 0.6667, 0.3766], ["Si", 0.3333, 0.1667, 0.3766], ["Si", 0.5, 0.5, 0.3766], ["Si", 0.6667, 0.8333, 0.3766], ["Si", 0.5, 1.0, 0.3766], ["Si", 0.6667, 0.3333, 0.3766], ["Si", 0.8333, 0.6667, 0.3766], ["Si", 0.8333, 0.1667, 0.3766], ["C", 0.1667, 0.6667, 0.3629], ["C", 0.3333, 0.0, 0.3629], ["C", 0.1667, 0.1667, 0.3629], ["C", 0.3333, 0.5, 0.3629], ["C", 0.5, 0.8333, 0.3629], ["C", 0.5, 0.3333, 0.3629], ["C", 0.6667, 0.6667, 0.3629], ["C", 0.8333, 0.0, 0.3629], ["C", 0.6667, 0.1667, 0.3629], ["C", 0.8333, 0.5, 0.3629], ["C", 0.0, 0.8333, 0.3629], ["C", 0.0, 0.3333, 0.3629], ["H", 0.1667, 0.6667, 0.3397], ["H", 0.3333, 0.0, 0.3397], ["H", 0.1667, 0.1667, 0.3397], ["H", 0.3333, 0.5, 0.3397], ["H", 0.5, 0.8333, 0.3397], ["H", 0.5, 0.3333, 0.3397], ["H", 0.6667, 0.6667, 0.3397], ["H", 0.8333, 0.0, 0.3397], ["H", 0.6667, 0.1667, 0.3397], ["H", 0.8333, 0.5, 0.3397], ["H", 0.0, 0.8333, 0.3397], ["H", 0.0, 0.3333, 0.3397], ["Si", 0.9959, 0.4977, 0.9993], ["Si", 0.1667, 0.8306, 0.9997], ["Si", 0.002, 0.9989, 0.0011], ["Si", 0.1681, 0.336, 0.0007], ["Si", 0.3392, 0.6682, 0.0004], ["Si", 0.3322, 0.1706, 0.0007], ["Si", 0.5024, 0.5007, 0.9994], ["Si", 0.6691, 0.8348, 0.9995], ["Si", 0.495, 0.9991, 0.9994], ["Si", 0.6647, 0.3276, 0.0004], ["Si", 0.8335, 0.6661, 0.9993], ["Si", 0.8359, 0.167, 0.0013], ["C", 0.1679, 0.6645, 0.0129], ["C", 0.3306, 0.001, 0.0134], ["C", 0.1652, 0.1677, 0.0143], ["C", 0.336, 0.5003, 0.0137], ["C", 0.5027, 0.8358, 0.0134], ["C", 0.501, 0.3344, 0.0137], ["C", 0.6675, 0.6674, 0.013], ["C", 0.8349, 0.9991, 0.0138], ["C", 0.6661, 0.1627, 0.0138], ["C", 0.8313, 0.4989, 0.0133], ["C", 0.0006, 0.8315, 0.0134], ["C", 0.001, 0.335, 0.0139], ["Si", 0.1668, 0.666, 0.0543], ["Si", 0.3327, 0.0001, 0.0545], ["Si", 0.1661, 0.1667, 0.055], ["Si", 0.3339, 0.4999, 0.0547], ["Si", 0.5008, 0.8341, 0.0545], ["Si", 0.5002, 0.3338, 0.0546], ["Si", 0.6666, 0.6665, 0.0543], ["Si", 0.8333, 0.9994, 0.0548], ["Si", 0.6663, 0.1655, 0.0547], ["Si", 0.8329, 0.4999, 0.0544], ["Si", 0.0001, 0.8328, 0.0545], ["Si", 0.0002, 0.3339, 0.0547], ["C", 0.1667, 0.5, 0.0683], ["C", 0.3333, 0.8333, 0.0683], ["C", 0.1667, 1.0, 0.0683], ["C", 0.3333, 0.3333, 0.0683], ["C", 0.5, 0.6667, 0.0683], ["C", 0.5, 0.1667, 0.0683], ["C", 0.6667, 0.5, 0.0683], ["C", 0.8333, 0.8333, 0.0683], ["C", 0.6667, 1.0, 0.0683], ["C", 0.8333, 0.3333, 0.0683], ["C", 0.0, 0.6667, 0.0683], ["C", 0.0, 0.1667, 0.0683], ["Si", 0.1667, 0.5, 0.1094], ["Si", 0.3333, 0.8333, 0.1094], ["Si", 0.1667, 1.0, 0.1094], ["Si", 0.3333, 0.3333, 0.1094], ["Si", 0.5, 0.6667, 0.1094], ["Si", 0.5, 0.1667, 0.1094], ["Si", 0.6667, 0.5, 0.1094], ["Si", 0.8333, 0.8333, 0.1094], ["Si", 0.6667, 1.0, 0.1094], ["Si", 0.8333, 0.3333, 0.1094], ["Si", 0.0, 0.6667, 0.1094], ["Si", 0.0, 0.1667, 0.1094], ["C", 0.1667, 0.6667, 0.1231], ["C", 0.3333, 0.0, 0.1231], ["C", 0.1667, 0.1667, 0.1231], ["C", 0.3333, 0.5, 0.1231], ["C", 0.5, 0.8333, 0.1231], ["C", 0.5, 0.3333, 0.1231], ["C", 0.6667, 0.6667, 0.1231], ["C", 0.8333, 0.0, 0.1231], ["C", 0.6667, 0.1667, 0.1231], ["C", 0.8333, 0.5, 0.1231], ["C", 0.0, 0.8333, 0.1231], ["C", 0.0, 0.3333, 0.1231], ["Si", 0.1667, 0.6667, 0.1641], ["Si", 0.3333, 0.0, 0.1641], ["Si", 0.1667, 0.1667, 0.1641], ["Si", 0.3333, 0.5, 0.1641], ["Si", 0.5, 0.8333, 0.1641], ["Si", 0.5, 0.3333, 0.1641], ["Si", 0.6667, 0.6667, 0.1641], ["Si", 0.8333, 0.0, 0.1641], ["Si", 0.6667, 0.1667, 0.1641], ["Si", 0.8333, 0.5, 0.1641], ["Si", 0.0, 0.8333, 0.1641], ["Si", 0.0, 0.3333, 0.1641], ["C", 1.0, 0.5, 0.1777], ["C", 0.1667, 0.8333, 0.1777], ["C", 0.0, 0.0, 0.1777], ["C", 0.1667, 0.3333, 0.1777], ["C", 0.3333, 0.6667, 0.1777], ["C", 0.3333, 0.1667, 0.1777], ["C", 0.5, 0.5, 0.1777], ["C", 0.6667, 0.8333, 0.1777], ["C", 0.5, 1.0, 0.1777], ["C", 0.6667, 0.3333, 0.1777], ["C", 0.8333, 0.6667, 0.1777], ["C", 0.8333, 0.1667, 0.1777], ["Si", 1.0, 0.5, 0.2188], ["Si", 0.1667, 0.8333, 0.2188], ["Si", 0.0, 0.0, 0.2188], ["Si", 0.1667, 0.3333, 0.2188], ["Si", 0.3333, 0.6667, 0.2188], ["Si", 0.3333, 0.1667, 0.2188], ["Si", 0.5, 0.5, 0.2188], ["Si", 0.6667, 0.8333, 0.2188], ["Si", 0.5, 1.0, 0.2188], ["Si", 0.6667, 0.3333, 0.2188], ["Si", 0.8333, 0.6667, 0.2188], ["Si", 0.8333, 0.1667, 0.2188], ["C", 0.1667, 0.6667, 0.2326], ["C", 0.3333, 0.0, 0.2326], ["C", 0.1667, 0.1667, 0.2326], ["C", 0.3333, 0.5, 0.2326], ["C", 0.5, 0.8333, 0.2326], ["C", 0.5, 0.3333, 0.2326], ["C", 0.6667, 0.6667, 0.2326], ["C", 0.8333, 0.0, 0.2326], ["C", 0.6667, 0.1667, 0.2326], ["C", 0.8333, 0.5, 0.2326], ["C", 0.0, 0.8333, 0.2326], ["C", 0.0, 0.3333, 0.2326], ["H", 0.1667, 0.6667, 0.2558], ["H", 0.3333, 0.0, 0.2558], ["H", 0.1667, 0.1667, 0.2558], ["H", 0.3333, 0.5, 0.2558], ["H", 0.5, 0.8333, 0.2558], ["H", 0.5, 0.3333, 0.2558], ["H", 0.6667, 0.6667, 0.2558], ["H", 0.8333, 0.0, 0.2558], ["H", 0.6667, 0.1667, 0.2558], ["H", 0.8333, 0.5, 0.2558], ["H", 0.0, 0.8333, 0.2558], ["H", 0.0, 0.3333, 0.2558], ["O", 0.2217, 0.0298, 0.8543], ["Sc", 0.9894, 0.6165, 0.7156], ["Sc", 0.9152, 0.5823, 0.7825], ["O", 0.427, 0.4418, 0.8546], ["La", 0.2751, 0.2423, 0.722], ["La", 0.2566, 0.0065, 0.9308], ["O", 0.834, 0.672, 0.9635], ["La", 0.3258, 0.8948, 0.7312], ["O", 0.1662, 0.8223, 0.964], ["O", 0.1116, 0.8115, 0.6972], ["O", 0.7127, 0.4791, 0.8679], ["La", 0.9263, 0.8094, 0.6628], ["O", 0.5464, 0.8373, 0.9069], ["O", 0.3333, 0.5221, 0.914], ["O", 0.2643, 0.6981, 0.8441], ["O", 0.8367, 0.1729, 0.6323], ["O", 0.0224, 0.1956, 0.7431], ["O", 0.5977, 0.7223, 0.8319], ["O", 0.0413, 0.7724, 0.806], ["O", 0.6263, 0.3231, 0.6312], ["La", 0.2187, 0.0242, 0.8043], ["O", 0.5028, 0.5043, 0.9631], ["O", 0.0085, 0.2588, 0.8521], ["Sc", 0.665, 0.6377, 0.8689], ["O", 0.0232, 0.051, 0.8111], ["O", 0.1589, 0.329, 0.6335], ["O", 0.3478, 0.6919, 0.63], ["Sc", 0.5158, 0.683, 0.9358], ["O", 0.759, 0.8883, 0.7557], ["La", 0.0768, 0.7533, 0.867], ["O", 0.0634, 0.0703, 0.6895], ["O", 0.3578, 0.6723, 0.9649], ["La", 0.0014, 0.2516, 0.7995], ["O", 0.1655, 0.2031, 0.9106], ["O", 0.6571, 0.3079, 0.9656], ["O", 0.8255, 0.63, 0.6302], ["O", 0.3202, 0.0905, 0.754], ["O", 0.8422, 0.1209, 0.6906], ["La", 0.0108, 0.0473, 0.8732], ["Sc", 0.8982, 0.0044, 0.7184], ["Sc", 0.4589, 0.3382, 0.6554], ["O", 0.5951, 0.1202, 0.8565], ["O", 0.3266, 0.1679, 0.6309], ["Sc", 0.3415, 0.3491, 0.9364], ["O", 0.4139, 0.4573, 0.691], ["O", 0.0042, 0.9987, 0.9645], ["O", 0.1713, 0.3366, 0.9646], ["O", 0.7281, 0.5801, 0.7891], ["O", 0.4786, 0.9957, 0.9641], ["O", 0.863, 0.7976, 0.8556], ["La", 0.3128, 0.9722, 0.6609], ["O", 0.1383, 0.8295, 0.6304], ["O", 0.6866, 0.8318, 0.6309], ["La", 0.663, 0.0685, 0.9321], ["O", 0.8646, 0.0191, 0.9144], ["Sc", 0.6333, 0.9735, 0.7654], ["La", 0.8611, 0.2718, 0.7295], ["O", 0.8162, 0.461, 0.7441], ["La", 0.8211, 0.817, 0.8065], ["La", 0.8376, 0.421, 0.6558], ["O", 0.9687, 0.4632, 0.8059], ["La", 0.7219, 0.4582, 0.9294], ["Sc", 0.9986, 0.1607, 0.6555], ["La", 0.4614, 0.243, 0.8654], ["La", 0.6339, 0.5934, 0.7196], ["O", 0.7554, 0.8229, 0.6955], ["La", 0.4748, 0.4866, 0.8056], ["O", 0.6769, 0.8366, 0.9632], ["O", 0.0485, 0.5353, 0.8868], ["La", 0.8314, 0.3364, 0.862], ["O", 0.6804, 0.6661, 0.9122], ["O", 0.24, 0.4473, 0.8014], ["O", 0.3913, 0.8038, 0.6893], ["O", 0.9946, 0.0102, 0.6302], ["O", 0.5053, 0.0007, 0.6317], ["O", 0.0196, 0.8601, 0.9084], ["O", 0.4115, 0.1888, 0.6889], ["La", 0.5739, 0.2627, 0.7678], ["O", 0.8502, 0.1663, 0.9657], ["Sc", 0.0114, 0.1649, 0.9423], ["La", 0.624, 0.9273, 0.6664], ["O", 0.1042, 0.678, 0.7531], ["La", 0.227, 0.4693, 0.8682], ["Sc", 0.8548, 0.8323, 0.9355], ["La", 0.2266, 0.6548, 0.7966], ["O", 0.8076, 0.5764, 0.6911], ["O", 0.9869, 0.4953, 0.9638], ["O", 0.287, 0.8542, 0.8974], ["O", 0.7591, 0.1705, 0.7807], ["O", 0.3229, 0.1855, 0.9655], ["O", 0.4668, 0.2875, 0.9139], ["La", 0.1701, 0.6297, 0.9342], ["O", 0.0334, 0.5096, 0.6302], ["O", 0.4826, 0.4977, 0.6308], ["O", 0.021, 0.4676, 0.6957], ["O", 0.768, 0.2847, 0.9075], ["La", 0.2612, 0.5541, 0.6667], ["O", 0.4776, 0.4099, 0.751], ["La", 0.4815, 0.8771, 0.8643], ["O", 0.5975, 0.0707, 0.7324], ["O", 0.4524, 0.2515, 0.8091], ["O", 0.4234, 0.8604, 0.7753]]}, "definitions": "The barrier for holes is the channel's valence edge less the insulator's, and that for electrons is the insulator's conduction edge less the channel's. By our own rule, the glass's valence edge passes over one filled level for every 20 anions, which in oxides usually puts it 0.2 to 0.7 eV under the highest, and with nitrogen can put it further. Its conduction edge passes over up to as many empty levels that are spread over fewer than ten atoms.", "run_times": ["r²SCAN and HSE06 on the channel's crystal (8 atoms): 8 s on 16 vCPUs (Intel Xeon).", "melt, quench and vibrations of the glass with PET-MAD, 6 runs (100 atoms): 1,691 to 1,967 s each on 4 vCPUs (AMD EPYC).", "r²SCAN relaxation of the glass in the DFT code, 6 runs (100 atoms): 163 to 811 s each on 16 vCPUs (AMD EPYC, Intel Xeon).", "levels of the glass in the DFT code, once with HSE06 and twice with dielectric-dependent PBE0, 6 runs (100 atoms): 260 to 1,423 s each on 16 vCPUs (AMD EPYC, Intel Xeon).", "melt and quench of the insulator on the channel with PET-MAD, 10 runs (270 atoms): 634 to 1,962 s each on 16 vCPUs (AMD EPYC, Intel Xeon).", "r²SCAN relaxation of the stack in the DFT code, 10 runs (366 atoms): 245 to 580 s each on 16 vCPUs (AMD EPYC, Intel Xeon)."]}